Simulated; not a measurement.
{"formula": "Sr2Cu3O5", "space_group": "Cmmm", "property": "orbital make-up of the electronic states", "method": {"name": "r²SCAN, with Löwdin's projections of the states", "program": "our DFT code", "known_error": "In our tests on 61 crystals, our DFT code and VASP agreed within 0.05 eV on a centre and 1 point on a share nine times in ten, but another choice of orbitals often changes a share by 10 to 60% of itself, and typically moves a centre by 0.1 eV, or by 0.3 for an early metal's d and 0.7 for a metal's p."}, "notes": ["Our DFT code projects the states on free atoms' orbitals, made orthogonal by Löwdin's method, and our own script averages over energy, so counts and shares are approximate.", "A shell's centre is the mean energy of the middle 80% of its filled states, over all its element's atoms, and its marks are the means around their 10% and 90% points. Its count includes its share of the bonds, so a formally empty shell has one too.", "What a shell has below the lowest energy that is counted, as in the 2s bands of N, O and F, is left out, so its count can be short.", "Energies are from the valence-band top, and states are counted down to −12 eV. A shell may have gaps between its marks, so its centre is a mean and needn't be a level. Weight in a distant band can pull a mark far out, and the centre too.", "The shares of the highest filled and the lowest empty state are means over any states that are degenerate with them. Those within 0.3 eV can differ, since a flatter band nearby can outweigh that state.", "The rest of the states lies in shells that aren't named, such as most elements' outer s, or in no orbital, as between the atoms. Most metals' empty p shells aren't projected on, so their neighbours' counts and shares take in part of that weight.", "The empty d shell of Sr is projected on for the shares, and not for the counts.", "The d shell of Sr is wide enough to take in part of the neighbours' states, so its weight in the filled states can be too high.", "The remaining notes are on the crystal's structure and ground state.", "r²SCAN can choose the wrong magnetic order, or give one to a crystal that really has none."], "caution": "The crystal's structure or ground state is in some doubt; see the notes after the results.", "values": {"filled_shells": {"Cu 3d": {"electrons_per_atom": 9.3, "centre_eV": -2.86, "lower_mark_eV": -5.0, "upper_mark_eV": -1.2}, "O 2p": {"electrons_per_atom": 5.2, "centre_eV": -3.2, "lower_mark_eV": -5.8, "upper_mark_eV": -1.0}}, "shares_within_0.3_eV_of_the_valence_band_top_percent": {"O 2p": 58, "Cu 3d": 37, "Sr 4d": 1, "the rest": 5}, "shares_within_0.3_eV_of_the_conduction_band_bottom_percent": {"Cu 3d": 58, "O 2p": 28, "Sr 4d": 1, "the rest": 13}, "shares_of_the_highest_filled_state_percent": {"O 2p": 61, "Cu 3d": 35, "the rest": 3}, "shares_of_the_lowest_empty_state_percent": {"Cu 3d": 59, "O 2p": 26, "Sr 4d": 1, "the rest": 15}}, "structure": {"cell": {"a": 3.916, "b": 19.347, "c": 3.473}, "sites": [["Sr", "4i", 0, 0.1017, 0], ["Cu", "2c", 0.5, 0, 0.5], ["Cu", "4j", 0, 0.3009, 0.5], ["O", "2d", 0, 0, 0.5], ["O", "4j", 0, 0.203, 0.5], ["O", "4j", 0, 0.3998, 0.5]], "relaxed_in": "r²SCAN", "starting_structure": "a calculated one from the Materials Project"}, "ground_state": {"method": "r²SCAN", "program": "our DFT code", "energy_above_hull_meV_per_atom": 7, "magnetic_order": "antiferromagnetic"}, "notes_on_the_results": {"notes": ["The remaining notes are on the crystal's structure and ground state.", "Learned potentials relaxed some other structures of this formula and put them higher, and DFT didn't calculate them, so one may still be lower.", "Without a U, the gap in r²SCAN of a compound with moments on an open d shell can be several times too narrow."]}, "run_times": {"this_property": ["Our DFT code, r²SCAN single point with density of states, 2 runs (20 atoms, 108 k-points, 726-point k-mesh for the density of states, spin-polarised): 63 to 71 s each on 16 vCPUs (AMD EPYC).", "Of these, the runs added for the analysis of the shells used 19 vCPU-minutes.", "Of these, the runs added for the analysis of the band edges used 17 vCPU-minutes."]}}